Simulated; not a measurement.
{"formula": "Ag2GeS3", "space_group": "P2_1/c", "property": "elastic stiffness", "method": {"name": "r²SCAN, from the stresses under strains of about 1% with the atoms relaxed, at 0 K", "program": "dft", "known_error": "In our tests of r²SCAN on semiconductors and insulators without moments, the bulk modulus was typically 6% from the measured one (167 crystals), and the shear modulus 4%, mostly too high (57)."}, "notes": ["The constants are the independent ones, in Voigt's notation, with x along a and y in the plane of a and b.", "The first three moduli are a polycrystal's, as Hill's means of Reuss's and Voigt's bounds, and they give the sound speeds and the Debye temperature. The hydrostatic bulk modulus is a single crystal's, in the limit of zero pressure. The minimum conductivity is Cahill's estimate of what vibrations alone would carry in the same solid fully disordered, at high temperature, and isn't the crystal's.", "An elastically stable crystal can still have unstable vibrations.", "The remaining notes are on the crystal's structure and ground state.", "r²SCAN puts Cu's and Ag's filled d levels too high, so such a compound's gap is typically 0.6 to 1.1 eV too narrow, and can close."], "caution": "The crystal's structure or ground state is in some doubt; see the notes after the results.", "structure": {"cell": {"a": 6.706, "b": 6.72, "c": 13.429, "beta": 118.11}, "sites": [["Ag", "4e", 0.0181, 0.1202, 0.3851], ["Ag", "4e", 0.2638, 0.5262, 0.7518], ["Ge", "4e", 0.3361, 0.6601, 0.4976], ["S", "4e", 0.0454, 0.7429, 0.8408], ["S", "4e", 0.3453, 0.1762, 0.0226], ["S", "4e", 0.3818, 0.6957, 0.1525]], "relaxed_in": "r²SCAN", "starting_structure": "a guess, made by putting other elements into another crystal's structure, and relaxing or resizing it with learned potentials"}, "values": {"bulk_modulus_GPa": 39.2, "shear_modulus_GPa": 13.1, "young_modulus_GPa": 35.3, "poisson_ratio": 0.35, "elastically_stable": true, "elastic_constants_GPa": {"C11": 53.8, "C12": 33.7, "C13": 29.6, "C22": 63.5, "C23": 31.3, "C33": 51.5, "C44": 15.2, "C55": 13.9, "C66": 12.4, "C15": 3.9, "C25": 4.0, "C35": 1.1, "C46": 2.1}, "density_g_per_cm3": 4.78, "hydrostatic_bulk_modulus_GPa": 38.6, "bulk_modulus_bounds_GPa": [38.6, 39.8], "shear_modulus_bounds_GPa": [12.9, 13.2], "universal_anisotropy_index": 0.17, "bulk_over_shear_modulus": 3.0, "young_moduli_along_x_y_z_GPa": [30.9, 37.5, 31.2], "linear_compressibilities_along_x_y_z_per_TPa": [9.52, 5.84, 10.5], "longitudinal_sound_speed_km_per_s": 3.44, "transverse_sound_speed_km_per_s": 1.65, "mean_sound_speed_km_per_s": 1.86, "debye_temperature_K": 197, "minimum_lattice_thermal_conductivity_W_per_m_K": 0.47}, "measured": ["Measured on Ag2GeS3 (orthorhombic, Cmc21): density 4.828 g/cm³ (calculated from lattice parameters, X-ray)."], "ground_state": {"method": "r²SCAN", "program": "dft", "energy_above_hull_meV_per_atom": 11, "magnetic_order": "none"}, "notes_on_the_results": {"notes": ["The remaining notes are on the crystal's structure and ground state.", "The crystal lies 11 meV per atom above another structure of this formula, one from our own calculations in space group Cc.", "Another structure of this formula, one from the Materials Project in space group Cmc2_1, lies 6 meV per atom below the crystal."]}, "run_times": {"this_property": ["r²SCAN relaxation in a fixed cell for the elastic constants, 9 runs (24 atoms, 36 k-points): from 19 s (3 steps) to 41 s (6 steps) on 16 vCPUs (AMD EPYC), summing to 4.2 min."]}}